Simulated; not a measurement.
{"formula": "K2Na3TlBr6", "space_group": "C2/m", "property": "relaxed structure and formation energy", "method": {"name": "r²SCAN+rVV10", "program": "our DFT code"}, "notes": ["A learned potential took the relaxation's first steps, and DFT finished it. No distortion of lower symmetry was looked for, except any that an order of spins or orbitals brings, so the crystal may be unstable against one.", "The values with spin–orbit coupling rest on a further run, with no atom moved. All the others leave it out. In our tests on six compounds, our DFT code and VASP differed by 0.01 eV per atom on average in the coupling's effect on the formation energy.", "The hull is built from a list of measured and predicted phases of these elements, in the same method. Most of those were relaxed by a learned potential and then loosely by DFT, which in a few left the potential's cell as it was.", "Without spin–orbit coupling, which lowers free atoms of Tl, Pb, Bi and Po, the cohesive energy is too high.", "A label such as Na1 counts that element's sites, in the structure's order.", "The formation energy is relative to bcc K, bcc Na, hcp Tl and solid Br₂.", "Our list of phases has no other structure of this formula, so none was compared.", "Without spin–orbit coupling, the gap in r²SCAN+rVV10 of a halide of Tl or Pb is typically about 10% too narrow.", "With spin–orbit coupling a gap in r²SCAN+rVV10 is usually too narrow, so it needn't be nearer the real one than the gap without."], "values": {"formation_energy_eV_per_atom": -1.7, "energy_above_hull_meV_per_atom": 19, "cohesive_energy_eV_per_atom": 3.07, "band_gap_eV": 3.84, "gap_is_direct": false, "least_direct_gap_eV": 4.13, "density_g_per_cm3": 3.8, "volume_Å3_per_atom": 30.25, "magnetic_order": "none", "formation_energy_with_spin_orbit_eV_per_atom": -1.684, "band_gap_with_spin_orbit_eV": 3.58, "least_direct_gap_with_spin_orbit_eV": 3.77, "dimensions_of_bonding": 3, "is_polar": false, "nearest_neighbours_Å": {"Na–Br": 2.97, "K–Br": 3.23, "Tl–Br": 3.26}, "neighbours": {"K": "6 Br (2 at 3.23 and 4 at 3.24 Å) [KBr₆ octahedron, angles 84 to 97°]", "Na1 and Na2": "6 Br at 2.97 to 3.01 Å [NaBr₆ octahedron, angles 86 to 94°]", "Tl": "6 Br (2 at 3.26 and 4 at 3.28 Å) [TlBr₆ octahedron, angles 83 to 97°]", "Br1": "3 Na at 3.01 Å and 3 K at 3.24 Å", "Br2": "3 Na (1 at 2.99 and 2 at 3.01 Å), 2 K at 3.23 Å and 1 Tl at 3.26 Å", "Br3": "3 Na (2 at 2.97 and 1 at 2.98 Å), 1 K at 3.24 Å and 2 Tl at 3.28 Å"}, "lowest_mixture_of_other_formulas": [{"formula": "NaBr", "space_group": "Fm-3m", "share_of_atoms": 0.5, "formation_energy_eV_per_atom": -1.8, "structure_is_from": "the Materials Project"}, {"formula": "KBr", "space_group": "Fm-3m", "share_of_atoms": 0.333, "formation_energy_eV_per_atom": -1.979, "structure_is_from": "the Materials Project"}, {"formula": "TlBr", "space_group": "Pm-3m", "share_of_atoms": 0.167, "formation_energy_eV_per_atom": -0.954, "structure_is_from": "the Materials Project"}], "energy_above_that_mixture_meV_per_atom": 19}, "structure": {"cell": {"a": 19.345, "b": 4.361, "c": 8.908, "beta": 104.99}, "sites": [["K", "4i", 0.3344, 0, 0.1706], ["Na", "2a", 0, 0, 0], ["Na", "4i", 0.3336, 0, 0.6698], ["Tl", "2c", 0, 0, 0.5], ["Br", "4i", 0.1613, 0, 0.0955], ["Br", "4i", 0.174, 0, 0.5665], ["Br", "4i", 0.4932, 0, 0.7701]], "relaxed_in": "r²SCAN+rVV10", "before_relaxation": {"source": "a calculated one from the Alexandria database", "space_group": "C2/m", "cell": {"a": 19.741, "b": 4.48, "c": 9.07, "beta": 104.35}, "sites": [["K", "4i", 0.334, 0, 0.17], ["Na", "2a", 0, 0, 0], ["Na", "4i", 0.3336, 0, 0.6695], ["Tl", "2c", 0, 0, 0.5], ["Br", "4i", 0.1613, 0, 0.0952], ["Br", "4i", 0.1736, 0, 0.5671], ["Br", "4i", 0.4936, 0, 0.7688]]}}, "notes_on_the_results": {"notes": ["Through its 6 Br, Na1 shares edges with 6 Na and 2 Tl, and corners with 4 Tl. Through its 6 Br, Na2 shares edges with 6 Na and 2 Tl, and a corner with 1 Tl. Through its 6 Br, Tl shares edges with 6 Na and 2 Tl, and corners with 6 Na. That count leaves out K.", "No moments survive from a start with parallel spins.", "The band gap is indirect, from a point near k = (1, 0.13, −0.5) to the zone-boundary point k = (0.5, 0.5, 0). The least direct gap lies at the zone-boundary point k = (1, 0, −0.5). Here k is in the reciprocal axes of the conventional cell."], "on_the_method": {"known_error": "On compounds with a large volume per atom in our tests, it missed measured formation enthalpies by 0.06 eV per atom and volumes by 1.7% on average. Its competing phases and elements may have used any of our builds. Put on one zero, their energies agreed within 0.13 meV per atom in nine of ten, but about one magnetic run in fifty ended in another state."}}, "run_times": {"relaxation_and_ground_state": ["The learned potential PET-MAD, first guess at the structure, which DFT may not use (12 atoms): 13 s on 4 vCPUs (Intel Xeon).", "Our DFT code, r²SCAN+rVV10 single point, 2 runs (12 atoms): 18 s (25 k-points) and 20 s (24 k-points, spin-polarised) on 4 vCPUs (Intel Xeon).", "Our DFT code, r²SCAN+rVV10 relaxation, 2 runs (12 atoms): 15 s (120 k-points, 2 steps) and 22 s (24 k-points, 6 steps) on 16 vCPUs (Intel Xeon).", "Our DFT code, r²SCAN+rVV10 single point with band energies, 2 runs (12 atoms, 24 k-points): 7 s (bands at 36 k-points) and 9 s (bands at 66 k-points) on 16 vCPUs (Intel Xeon).", "Our DFT code, r²SCAN+rVV10 single point with band energies (12 atoms, 24 k-points, bands at 15 k-points): 22 s on 4 vCPUs (Intel Xeon).", "Our DFT code, r²SCAN+rVV10+SOC single point with band energies, 2 runs (12 atoms, 25 k-points): 15 s (bands at 13 k-points) and 15 s (with a search for the band edges over many further k-points) on 16 vCPUs (Intel Xeon).", "Together these used 27 vCPU-minutes."]}}